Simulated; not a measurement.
{"formula": "AgInGeTe4", "space_group": "I-4", "property": "point defect", "of": {"defect": "Al on Ge's site"}, "method": {"name": "r²SCAN+rVV10 supercell at one k-point, searched from several starting structures in PBEsol, corrected for its size, and set against HSE06's band edges", "program": "VASP 6.6.1, with our DFT code for the band edges and the permittivity, and pydefect 0.10.1 for the correction", "known_error": "Twenty-four acceptors' levels were 0.26 eV from measured ones on average, and mostly too deep; formation energies were 0.5 eV off for Schottky and Frenkel pairs, nearly all in halides, and a like calculation of neutral oxygen vacancies was 0.8 eV off."}, "notes": ["Charges from +1 to −1 were calculated, in a supercell of 56 atoms whose images lie 12.3 Å apart. There, at one mean-value k-point, away from Γ, VASP relaxed seven defect structures with PBEsol, and then, with r²SCAN+rVV10, the best at each charge that the defect held. A relaxation stops, often at its first step in the second functional, once it is predicted to gain under 4 meV more in the first or 8 meV in the second, and that gain is counted. One that runs out of steps may have up to 50 meV left. The size correction (after Kumagai and Oba) uses a static permittivity of 13.3 to 14.3 by axis.", "Only the nearest neighbours are listed, so longer bonds may be left out.", "The remaining notes are on the crystal's structure and ground state.", "r²SCAN+rVV10 puts Cu's and Ag's filled d levels too high, so such a compound's gap is typically 0.6 to 1.1 eV too narrow, and can close.", "With spin–orbit coupling a gap in r²SCAN+rVV10 is usually too narrow, so it needn't be nearer the real one than the gap without."], "values": {"host_band_gap_eV": 1.35, "stable_charges": [0, -1], "transition_levels": [{"charges": "0/-1", "above_valence_band_eV": 0.03, "below_conduction_band_eV": 1.32, "kind": "shallow acceptor"}], "formation_energy_with_fermi_level_at_valence_band_top_eV": {"0": 0.69, "-1": 0.72}, "formation_energy_with_fermi_level_in_mid_gap_eV": 0.05, "growth_for_these_energies": {"favours_the_defect": "most", "chemical_potentials_from_elements_at_0_K_eV": {"Al": -1.39, "Ge": -0.23}, "in_equilibrium_with": ["elemental Te", "solid AgInTe₂ from the Materials Project", "solid InGeTe₃ (structure by analogy)", "solid AgAlTe₂ from the Materials Project"]}}, "structure": {"cell": {"a": 6.145, "c": 11.901}, "sites": [["Ag", "2a", 0, 0, 0], ["In", "2c", 0, 0.5, 0.25], ["Ge", "2b", 0, 0, 0.5], ["Te", "8g", 0.2054, 0.2677, 0.6329]], "relaxed_in": "r²SCAN+rVV10", "starting_structure": "a guess, made by putting other elements into another crystal's structure, and relaxing or resizing it with learned potentials"}, "ground_state": {"method": "r²SCAN+rVV10", "program": "our DFT code", "energy_above_hull_meV_per_atom": 0, "magnetic_order": "none"}, "notes_on_the_results": {"notes": ["Aligned by the mean electrostatic potential, HSE06's valence-band top lies 0.22 eV below r²SCAN+rVV10's, and its conduction-band bottom 0.20 eV above r²SCAN+rVV10's, whose gap is 0.93 eV with the supercell's settings. These values leave out spin–orbit coupling, which narrows the ground state's gap by 0.24 eV. Unless it is said below, a deep level stays put while those edges move, so its depth changes by that edge's shift.", "The level (0/−1) is shallow: no deeper state of its hole was found by a search that began in PBEsol, and a hydrogen-like model with a calculated band mass of 0.42 free-electron masses binds it by roughly 0.031 eV.", "At a charge of −1, it has 4 Te at 2.60 Å, where Ge had 4 Te at 2.61 Å.", "With the Fermi level less than 0.62 eV below the conduction-band bottom its energy is below zero, so it would form until it had pushed the Fermi level back."]}, "run_times": {"this_property": ["Our DFT code, r²SCAN single point, 2 runs (7 atoms): 10 s (4×4×4 k-mesh) and 28 s (200 k-points) on 4 vCPUs (AMD EPYC).", "Our DFT code, r²SCAN single point with band energies, 2 runs (7 atoms, 5×5×5 k-mesh): 14 s (bands at 6 k-points) and 27 s (bands at 87 k-points) on 4 vCPUs (AMD EPYC).", "Our DFT code, HSE06 single point with band energies (7 atoms, 75 k-points, bands at 2 k-points): 72 s on 16 vCPUs (AMD EPYC).", "Our DFT code, HSE06 single point (7 atoms, 75 k-points): 80 s on 16 vCPUs (AMD EPYC).", "Our DFT code, r²SCAN single point with band energies (7 atoms, 75 k-points, bands at 4 k-points): 8 s on 4 vCPUs (AMD EPYC).", "Our DFT code, r²SCAN DFPT Γ-point phonons, permittivity and Born charges with their ground state (7 atoms, 5×5×5 k-mesh, 7×7×7 k-mesh for the density and further k-points of its own for the field's response): 2.8 min on 16 vCPUs (AMD EPYC).", "pydefect, finite-size charge corrections, 6 runs: 2 to 3 s each on 4 vCPUs (Intel Xeon), summing to 13 s.", "Its runs, timed or not, include those on the perfect crystal, and any on an element, but not those behind its hull of competing phases."]}}